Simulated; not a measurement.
{"formula": "La4Si2O7S3", "space_group": "I4_1/amd", "property": "point defect", "of": {"defect": "Zr on La's site", "site": ["La", "16h", 0, 0.0124, 0.3424]}, "method": {"name": "r²SCAN supercell at one k-point, searched from several starting structures in PBEsol, relaxed in VASP, given its energies by single points in our DFT code, corrected for its size, and set against HSE06's band edges", "program": "VASP 6.6.1 for the supercells' structures, with our DFT code for their energies, our DFT code for the band edges and the permittivity, and pydefect 0.10.1 for the correction", "known_error": "Twenty donors' levels were 0.15 eV from measured ones on average, but the seven deeper than 0.1 eV were 0.4 off and the worst 1.4; formation energies were 0.5 eV off for Schottky and Frenkel pairs, nearly all in halides, and a like calculation of neutral oxygen vacancies was 0.8 eV off. All those tests but the oxygen vacancies' had VASP's energies for the supercells, and not our DFT code's. The cells weren't relaxed again in our DFT code, which would usually change the energies only slightly. A capture's relaxation and emission peak are more sensitive to that."}, "notes": ["The remaining notes are on the crystal's structure and ground state.", "The gap in r²SCAN is typically 20 to 30% too narrow, by our tests."], "caution": "Some of these results are doubtful; see the notes after them.", "structure": {"origin_choice": 2, "cell": {"a": 12.159, "c": 14.443}, "sites": [["La", "16g", 0.1709, 0.4209, 0.875], ["La", "16h", 0, 0.0124, 0.3424], ["Si", "16h", 0, 0.1266, 0.0977], ["O", "8e", 0, 0.25, 0.1435], ["O", "16h", 0, 0.0264, 0.1742], ["O", "32i", 0.1164, 0.11, 0.044], ["S", "4a", 0, 0.75, 0.125], ["S", "4b", 0, 0.25, 0.375], ["S", "16f", 0.3506, 0, 0]], "relaxed_in": "r²SCAN", "starting_structure": "a measured one from the Crystallography Open Database"}, "values": {"host_band_gap_eV": 3.74, "stable_charges": [1, 0, -1, -3], "further_charges_may_be_stable": true, "transition_levels": [{"charges": "+1/0", "above_valence_band_eV": 2.77, "below_conduction_band_eV": 0.97}, {"charges": "0/-1", "above_valence_band_eV": 2.95, "below_conduction_band_eV": 0.79}, {"charges": "-1/-3", "above_valence_band_eV": 3.71, "below_conduction_band_eV": 0.03}], "formation_energy_with_fermi_level_at_valence_band_top_eV": {"+2": -0.43, "+1": -0.66, "0": 2.11, "-1": 5.06, "-3": 12.49}, "formation_energy_with_fermi_level_in_mid_gap_eV": 1.21, "growth_for_these_energies": {"favours_the_defect": "most", "chemical_potentials_from_elements_at_0_K_eV": {"Zr": -1.97, "La": -3.23}, "in_equilibrium_with": ["solid La₁₀OS₁₄ from the Materials Project", "solid ZrO₂ from the Materials Project", "solid ZrSiO₄ from the Materials Project", "solid ZrSiS from the Materials Project"]}, "unpaired_electrons": {"+1": 0, "0": 1, "-1": 2, "-3": 0}, "capture_of_a_carrier": {"charge_before": 0, "captures": "hole", "zero_phonon_line_eV": 2.77, "relaxation_energy_eV": 0.99, "mean_phonon_energy_meV": 29, "huang_rhys_factor": 33.5, "classical_barrier_to_nonradiative_capture_eV": 0.81, "emission_peak_if_radiative_eV": 1.79, "emission_width_at_300_K_eV": 0.56}}, "ground_state": {"method": "r²SCAN", "program": "our DFT code", "energy_above_hull_meV_per_atom": 0, "magnetic_order": "none"}, "notes_on_the_results": {"notes": ["Charges from +2 to −3 were calculated, in a supercell of 64 atoms whose images lie 11.2 Å apart. There, at one mean-value k-point, away from Γ, VASP relaxed 22 defect structures with PBEsol, and then, with r²SCAN, the best at each charge that the defect held. A relaxation stops, often at its first step in the second functional, once it is predicted to gain under 4 meV more in the first or 8 meV in the second, and that gain is counted. One that runs out of steps may have up to 50 meV left. The size correction (after Kumagai and Oba) uses a static permittivity of 17.3 to 18.4 by axis. Of two sites it is on the one that is lowest at a charge of +1, by 0.04 eV in PBEsol. Its other charges were started only there, and on another site its levels may differ.", "Aligned by the mean electrostatic potential, HSE06's valence-band top lies 0.42 eV below r²SCAN's, and its conduction-band bottom 0.32 eV above r²SCAN's, whose gap is 3.01 eV with the supercell's settings. Unless it is said below, a deep level stays put while those edges move, so its depth changes by that edge's shift.", "The formation energies and levels are from single points in our DFT code with r²SCAN, at the same k-point, on the structures that VASP relaxed: the perfect cell's and the defect's at charges of +2, +1, 0, −1 and −3. The elements' energies are our DFT code's too, as the chemical potentials are. The structures, the spins, the orbitals that decide which states count and the relaxation that follows a capture are VASP's. So are r²SCAN's own gap and band edges above, and the energy by which the perfect crystal traps a carrier, which therefore compares only roughly with the energies here. Any other structure's energy is VASP's, plus the two codes' difference at the nearest of those charges.", "The level (−1/−3) is where those two charges cross, but the charge −2 may be stable between them, since its hole might trap itself in so polar a crystal, and no distortion that would trap it was calculated. The charge of −1 may not be stable at all, since the state at a charge of −2 may lie lower.", "At a charge of +1, it has 3 O at 2.21 to 2.26 Å and 3 S at 2.59 to 2.63 Å, where La had 3 O at 2.44 to 2.56 Å and 3 S at 2.92 Å. At a charge of 0, with one unpaired electron and 80% of the atoms' spin on one Zr, it has 2 O at 2.23 to 2.43 Å and 4 S at 2.58 to 2.84 Å, where La had 3 O at 2.44 to 2.56 Å and 3 S at 2.92 Å (of which 1 O is now 3.45 Å away), and lies 0.6 Å off the site. At a charge of −1, with two unpaired electrons and 74% of the atoms' spin on one Zr, it has 2 O at 2.36 to 2.41 Å and 4 S at 2.61 to 3.08 Å, where La had 3 O at 2.44 to 2.56 Å and 3 S at 2.92 Å (of which 1 O is now 3.55 Å away), and lies 0.7 Å off the site. At a charge of −3, it has 2 O at 2.46 Å and 4 S at 2.57 to 3.05 Å, where La had 3 O at 2.44 to 2.56 Å and 3 S at 2.92 Å (of which 1 O is now 3.74 Å away), and lies 0.8 Å off the site.", "At a charge of 0 the defect can capture a hole from the valence-band top, which frees 2.77 eV. The atoms then move, by 8.4 amu^½ Å in mass-weighted distance, and give 0.99 eV to phonons, so the emission peaks at 1.79 eV. Of that relaxation, 0.29 eV is the correction for the cell's size, mostly for the ions' polarisation beyond it. The motion and its forces are only those within the cell. By the forces that set off that motion, the phonons' mean energy is 29 meV, and so the Huang–Rhys factor is 33. That makes the band 0.40 eV wide at half its height in the cold, and 0.56 eV at 300 K. The two states' parabolas cross 0.81 eV up, which is the classical barrier to capture without light. Any error in HSE06's gap passes into these energies. Stiff modes rule the phonons' mean energy, so the Huang–Rhys factor is a lower bound. This isn't the light of a transition within Zr's own d or f shells, which wasn't calculated. The hole is taken from its band's edge, though by this method it first traps itself in this crystal, by 0.75 eV, which would lower the zero-phonon line by as much. In our tests in GaN, this method's emission peaks were 0.15 to 0.9 eV too low.", "Where Zr has a partly filled d or f shell, its levels are less sure, since r²SCAN misplaces such a shell. Much of the conduction-band bottom lies on La, whose 4f levels r²SCAN misplaces, so the defect's levels are less sure than usual.", "These further numbers aren't settled. A state at a charge of −2 isn't counted, since some of the charge is in a band. If it is counted, then by r²SCAN's own states, at +2, +1, 0, −1, −2 and −3, the metastable (−2/−3) lies 0.28 eV below the conduction-band bottom. A carrier in a wide orbital is counted from its band edge there, and moves with it from r²SCAN to HSE06. The energy of so spread an electron depends on the cell. At its one k-point, the perfect crystal's lowest empty level lies 0.03 eV above the conduction-band bottom.", "O₂ is taken as no richer than at 1000 K and 1 bar, and all else is at 0 K. With the Fermi level less than 0.66 eV above the valence-band top its energy is below zero, so it would form until it had pushed the Fermi level back.", "At a charge of +2, where it isn't stable, the last carriers may be the band's own, which only so small a cell holds near the defect. The level (−1/−3) lies inside r²SCAN's own conduction band, and would leave the gap if it moved with that edge to HSE06's. The level (−1/−3) lies so near the conduction-band bottom that the charge −3 may not be stable. The charge 0 is stable by only 0.09 eV, which is within this method's error, so it may not be stable at all. Each charge's spin was chosen at a k-point that splits degenerate levels, and in PBEsol unless another came close there, so a higher one may be the true one. Only the nearest neighbours are listed, so longer bonds may be left out. HSE06 often makes so wide a gap too narrow, by a few tenths of an eV or, in the widest, by over 2 eV, so levels may lie further from one edge or both than is given, and one just inside the true gap may be missed. The edges' error also passes into the formation energies of charged states, and of those with a shallow or localised carrier."]}, "run_times": {"this_property": ["Our DFT code, r²SCAN single point (64 atoms, 2×2×2 k-mesh): 18 s on 4 vCPUs (AMD EPYC 9R45).", "Our DFT code, HSE06 single point with band energies (64 atoms, 2×2×2 k-mesh, bands at 1 k-point): 7.5 min on 32 vCPUs (Intel Xeon).", "Our DFT code, r²SCAN single point with band energies (64 atoms, 16 k-points, bands at 4 k-points): 15 s on 16 vCPUs (Intel Xeon).", "Our DFT code, r²SCAN DFPT Γ-point phonons, permittivity and Born charges with their ground state (64 atoms, 16 k-points, further k-points of its own for the field's response): 5.3 min on 16 vCPUs (AMD EPYC).", "pydefect, finite-size charge corrections, 26 runs: 2 to 3 s each on 4 vCPUs, summing to 58 s.", "Our DFT code, r²SCAN single point, 6 runs (64 atoms, 1 k-point): from 20 s to 62 s (spin-polarised, charged cell) on 4 vCPUs (Intel Xeon), summing to 4.0 min.", "Its runs, timed or not, include those on the perfect crystal, and any on an element, but not those behind its hull of competing phases."]}}